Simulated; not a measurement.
{"formula": "Zn2Ga4Sn", "space_group": "C2/m", "property": "orbital make-up of the electronic states", "method": {"name": "r²SCAN, with Löwdin's projections of the states", "program": "our DFT code", "known_error": "In our tests on 61 crystals, our DFT code and VASP agreed within 0.05 eV on a centre and 1 point on a share nine times in ten, but another choice of orbitals often changes a share by 10 to 60% of itself, and typically moves a centre by 0.1 eV, or by 0.3 for an early metal's d and 0.7 for a metal's p."}, "notes": ["Our DFT code projects the states on free atoms' orbitals, made orthogonal by Löwdin's method, and our own script averages over energy, so counts and shares are approximate.", "A shell's centre is the mean energy of the middle 80% of its filled states, over all its element's atoms, and its marks are the means around their 10% and 90% points. Its count includes its share of the bonds, so a formally empty shell has one too.", "In our tests against measurement (in arXiv:1505.05245 and arXiv:2007.11150), r²SCAN put the d states of Zn and Cd 1.6 to 3.2 eV too high.", "Energies are from the Fermi level, and states are counted down to −17 eV. A shell may have gaps between its marks, so its centre is a mean and needn't be a level. Weight in a distant band can pull a mark far out, and the centre too.", "Densities of states are of both spins, and are converged to about 5%, except beside narrow peaks and in dips. Those at the Fermi level are averaged over about 0.1 eV, so beside a steep edge they take in its tail.", "The rest of the states lies in shells that aren't named, such as most elements' outer s, or in no orbital, as between the atoms. Most metals' empty p shells aren't projected on, so their neighbours' counts and shares take in part of that weight.", "These states are calculated without spin–orbit coupling, which would split Sn 5p.", "The remaining notes are on the crystal's structure and ground state.", "r²SCAN puts grey tin, the reference for Sn, about 0.1 eV per atom too far below white tin, the metal (against the real difference in Mehl et al., arXiv:2010.07168). So a metal's formation energy can be about 0.1 eV too high for each Sn atom, as our fit to measured intermetallics also finds, with a wide scatter. That changes its energy above the hull only where elemental Sn is a competing phase."], "structure": {"cell": {"a": 9.313, "b": 6.604, "c": 4.932, "beta": 121.64}, "sites": [["Zn", "4i", 0.4898, 0, 0.2406], ["Ga", "8j", 0.2032, 0.197, 0.7014], ["Sn", "2a", 0, 0, 0]], "relaxed_in": "r²SCAN", "starting_structure": "a calculated one from the Alexandria database"}, "values": {"filled_shells": {"Zn 3d": {"electrons_per_atom": 10.0, "centre_eV": -7.79, "lower_mark_eV": -8.3, "upper_mark_eV": -7.3}, "Ga 4s": {"electrons_per_atom": 1.3, "centre_eV": -6.03, "lower_mark_eV": -10.1, "upper_mark_eV": -1.6}, "Ga 4p": {"electrons_per_atom": 2.3, "centre_eV": -4.06, "lower_mark_eV": -9.0, "upper_mark_eV": -0.7}, "Sn 5s": {"electrons_per_atom": 1.6, "centre_eV": -6.14, "lower_mark_eV": -10.2, "upper_mark_eV": -1.5}, "Sn 5p": {"electrons_per_atom": 2.0, "centre_eV": -3.78, "lower_mark_eV": -8.9, "upper_mark_eV": -0.7}}, "states_at_the_fermi_level_per_eV_per_atom": 0.3, "mean_states_per_eV_per_atom_in_ranges_from_the_fermi_level": {"−1.5 to 0 eV": 0.35, "−0.3 to 0 eV": 0.3, "0 to 0.3 eV": 0.3, "0 to 1.5 eV": 0.37}, "shares_at_the_fermi_level_percent": {"Ga 4p": 51, "Ga 4s": 15, "Sn 5p": 15, "Sn 5s": 3, "Zn 3d": 1, "the rest": 16}, "states_at_the_fermi_level_per_eV_per_atom_of_its_element": {"Zn 3d": 0.01, "Ga 4s": 0.079, "Ga 4p": 0.27, "Sn 5s": 0.06, "Sn 5p": 0.31}}, "ground_state": {"method": "r²SCAN", "program": "our DFT code", "energy_above_hull_meV_per_atom": 129, "magnetic_order": "none"}, "notes_on_the_results": {"notes": ["Within 1.5 eV of the Fermi level the density of states, per eV and atom and averaged over about 0.1 eV, is highest (0.43) at the upper end of that range. Within 1.5 eV of the Fermi level it is lowest (0.30) at −0.05 eV."]}, "run_times": {"this_property": ["Our DFT code, r²SCAN single point with density of states (7 atoms, 441 k-points, 2,704-point k-mesh for the density of states): 30 s on 16 vCPUs (AMD EPYC)."]}}